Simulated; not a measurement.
{"formula": "Sc2Pt2Si", "space_group": "C2/c", "property": "orbital make-up of the electronic states", "method": {"name": "r²SCAN, with Löwdin's projections of the states", "program": "our DFT code", "known_error": "In our tests on 61 crystals, our DFT code and VASP agreed within 0.05 eV on a centre and 1 point on a share nine times in ten, but another choice of orbitals often changes a share by 10 to 60% of itself, and typically moves a centre by 0.1 eV, or by 0.3 for an early metal's d and 0.7 for a metal's p."}, "notes": ["Our DFT code projects the states on free atoms' orbitals, made orthogonal by Löwdin's method, and our own script averages over energy, so counts and shares are approximate.", "A shell's centre is the mean energy of the middle 80% of its filled states, over all its element's atoms, and its marks are the means around their 10% and 90% points. Its count includes its share of the bonds, so a formally empty shell has one too.", "Energies are from the Fermi level, and states are counted down to −12 eV, or −17 for Sc 3d and Si 3p. A shell may have gaps between its marks, so its centre is a mean and needn't be a level. Weight in a distant band can pull a mark far out, and the centre too.", "Densities of states are of both spins, and are converged to about 5%, except beside narrow peaks and in dips. Those at the Fermi level are averaged over about 0.1 eV, so beside a steep edge they take in its tail.", "The rest of the states lies in shells that aren't named, such as most elements' outer s, or in no orbital, as between the atoms. Most metals' empty p shells aren't projected on, so their neighbours' counts and shares take in part of that weight.", "The d shell of Sc is wide enough to take in part of the neighbours' states, so its weight in the filled states and at the Fermi level can be too high.", "These states are calculated without spin–orbit coupling, which would split Pt 5d."], "values": {"filled_shells": {"Sc 3d": {"electrons_per_atom": 1.8, "centre_eV": -2.48, "lower_mark_eV": -5.7, "upper_mark_eV": -0.2}, "Pt 5d": {"electrons_per_atom": 9.0, "centre_eV": -4.09, "lower_mark_eV": -5.9, "upper_mark_eV": -2.3}, "Si 3p": {"electrons_per_atom": 3.2, "centre_eV": -3.66, "lower_mark_eV": -6.6, "upper_mark_eV": -0.7}}, "states_at_the_fermi_level_per_eV_per_atom": 0.43, "mean_states_per_eV_per_atom_in_ranges_from_the_fermi_level": {"−1.5 to 0 eV": 0.47, "−0.3 to 0 eV": 0.56, "0 to 0.3 eV": 0.47, "0 to 1.5 eV": 0.7}, "shares_at_the_fermi_level_percent": {"Sc 3d": 58, "Si 3p": 13, "Pt 5d": 11, "the rest": 17}, "states_at_the_fermi_level_per_eV_per_atom_of_its_element": {"Sc 3d": 0.62, "Pt 5d": 0.12, "Si 3p": 0.27}}, "structure": {"cell": {"a": 9.393, "b": 5.536, "c": 6.991, "beta": 107.33}, "sites": [["Sc", "8f", 0.1556, 0.1147, 0.1522], ["Pt", "8f", 0.1246, 0.3808, 0.4821], ["Si", "4e", 0, 0.7043, 0.25]], "relaxed_in": "r²SCAN", "starting_structure": "a calculated one from the Alexandria database"}, "ground_state": {"method": "r²SCAN", "program": "our DFT code", "energy_above_hull_meV_per_atom": 90, "magnetic_order": "none"}, "notes_on_the_results": {"notes": ["Within 1.5 eV of the Fermi level the density of states, per eV and atom and averaged over about 0.1 eV, is highest (0.95) at the upper end of that range. Within 1.5 eV of the Fermi level it is lowest (0.32) at −1.40 eV."]}, "run_times": {"this_property": ["Our DFT code, r²SCAN single point with density of states (10 atoms, 384 k-points, 1,960-point k-mesh for the density of states): 29 s on 16 vCPUs (AMD EPYC)."]}}